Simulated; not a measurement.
{"formula": "Ag2BiCl6", "space_group": "P4_2/mnm", "property": "relaxed structure and formation energy", "method": {"name": "r²SCAN+rVV10", "program": "dft", "known_error": "On compounds with a large volume per atom in our tests, it missed measured formation enthalpies by 0.06 eV per atom and volumes by 1.7% on average. Its competing phases and elements may have used any of our builds. Put on one zero, their energies agreed within 0.13 meV per atom in nine of ten, but about one magnetic run in fifty ended in another state."}, "notes": ["A learned potential took the relaxation's first steps, and DFT finished it. No distortion of lower symmetry was looked for, except any that an order of spins or orbitals brings, so the crystal may be unstable against one.", "The values with spin–orbit coupling rest on a further run, with no atom moved and the spins started along c. All the others leave it out. In our tests on four compounds of Pb, formation energies lay 0.12 eV per atom below measured enthalpies on average without the coupling, and 0.03 below with it.", "The hull is built from a list of measured and predicted phases of these elements, in the same method. Most of those were relaxed by a learned potential and then loosely by DFT, which in a few left the potential's cell as it was.", "In our tests the cohesive energies of 22 transition metals missed by 0.4 eV per atom on average, and a compound carries its elements' errors in proportion.", "Without spin–orbit coupling, which lowers free atoms of Tl, Pb, Bi and Po, the cohesive energy is too high.", "The states at the Fermi level are averaged over about 0.1 eV.", "A label such as Cl1 counts that element's sites, in the structure's order.", "The formation energy is relative to fcc Ag, rhombohedral Bi and Cl₂ molecules.", "Our list of phases has no other structure of this formula, so none was compared.", "Without a U, r²SCAN+rVV10 can turn an insulating oxide or halide with moments into a metal.", "r²SCAN+rVV10 can give a metal moments that are too large, or that the real one lacks, and can choose the wrong order."], "caution": "Some of these results are doubtful; see the notes after them.", "values": {"formation_energy_eV_per_atom": -0.873, "energy_above_hull_meV_per_atom": 29, "cohesive_energy_eV_per_atom": 2.73, "band_gap_eV": 0.0, "states_at_fermi_level_per_eV_per_atom": 0.47, "unenhanced_sommerfeld_coefficient_mJ_per_K2_per_mol_of_atoms": 1.11, "density_g_per_cm3": 4.53, "volume_Å3_per_atom": 25.93, "magnetic_order": "ferromagnetic", "kind_of_order_is_decided_in_this_method": false, "net_moment_μB_per_formula_unit": 0.99, "formation_energy_with_spin_orbit_eV_per_atom": -0.825, "band_gap_with_spin_orbit_eV": 0.0, "states_at_fermi_level_with_spin_orbit_per_eV_per_atom": 0.5, "dimensions_of_bonding": 3, "is_polar": false, "nearest_neighbours_Å": {"Ag–Cl": 2.62, "Bi–Cl": 2.69}, "neighbours": {"Ag": "6 Cl (2 at 2.62, 2 at 2.63 and 2 at 2.64 Å) [AgCl₆ octahedron, angles 81 to 97°]", "Bi": "6 Cl (2 at 2.69 and 4 at 2.73 Å) [BiCl₆ octahedron, angles 82 to 98°]", "Cl1": "2 Ag at 2.63 Å and 1 Bi at 2.69 Å", "Cl2": "2 Ag at 2.62 and 2.64 Å and 1 Bi at 2.73 Å"}, "shortest_distances_of_other_pairs_Å": {"Ag–Ag": 4.0, "Ag–Bi": 4.0}, "lowest_mixture_of_other_formulas": [{"formula": "BiCl3", "space_group": "Cmc2_1", "share_of_atoms": 0.444, "formation_energy_eV_per_atom": -1.23, "structure_is_from": "our own calculations"}, {"formula": "Ag3Cl5", "space_group": "C2/m", "share_of_atoms": 0.296, "formation_energy_eV_per_atom": -0.621, "structure_is_by_analogy": true}, {"formula": "Ag3Cl4", "space_group": "P-1", "share_of_atoms": 0.259, "formation_energy_eV_per_atom": -0.66, "structure_is_by_analogy": true}], "energy_above_that_mixture_meV_per_atom": 29}, "structure": {"cell": {"a": 6.237, "c": 11.998}, "sites": [["Ag", "4e", 0, 0, 0.3333], ["Bi", "2a", 0, 0, 0], ["Cl", "4f", 0.3055, 0.3055, 0], ["Cl", "8j", 0.2969, 0.2969, 0.3286]], "relaxed_in": "r²SCAN+rVV10", "before_relaxation": {"source": "a calculated one from the Alexandria database", "space_group": "P4_2/mnm", "cell": {"a": 6.36, "c": 12.173}, "sites": [["Ag", "4e", 0, 0, 0.3338], ["Bi", "2a", 0, 0, 0], ["Cl", "4f", 0.3058, 0.3058, 0], ["Cl", "8j", 0.3016, 0.3016, 0.329]]}}, "notes_on_the_results": {"notes": ["Through its 6 Cl, Ag shares edges with 1 Ag and 1 Bi, and corners with 4 Ag (Ag–Cl–Ag 134°) and 4 Bi. Through its 6 Cl, Bi shares edges with 2 Ag, and corners with 8 Ag.", "The relaxed crystal is itself among the listed phases, one from Alexandria.", "The magnetic order is undecided, since the lowest states are too close to rank with confidence."]}, "run_times": {"relaxation_and_ground_state": ["The learned potential PET-MAD, first guess at the structure, which DFT may not use (18 atoms): 20 s on 4 vCPUs (Intel Xeon).", "r²SCAN+rVV10 single point, 2 runs (18 atoms): 9 s (75 k-points, light settings) and 15 s (18 k-points, spin-polarised) on 4 vCPUs.", "r²SCAN+rVV10 single point, 14 runs (spin-polarised): from 8 s (18 atoms, 75 k-points, light settings) to 38 s (36 atoms, 32 k-points, light settings) on 16 vCPUs (Intel Xeon), summing to 5.3 min.", "r²SCAN+rVV10 relaxation (18 atoms, 100 k-points, spin-polarised, 5 steps): 29 s on 16 vCPUs (Intel Xeon).", "r²SCAN+rVV10 single point with band energies, 2 runs (18 atoms, 192 k-points, spin-polarised): 28 s (bands at 34 k-points) and 48 s (bands at 70 k-points) on 16 vCPUs.", "r²SCAN+rVV10 single point with density of states (18 atoms, 75 k-points, 600-point k-mesh for the density of states, spin-polarised): 28 s on 16 vCPUs (Intel Xeon).", "r²SCAN+rVV10+SOC single point with density of states (18 atoms, 75 k-points, 600-point k-mesh for the density of states): 1.8 min on 16 vCPUs (Intel Xeon).", "Together these used 2.5 vCPU-hours."]}}